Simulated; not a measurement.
{"formula": "UI2F", "space_group": "R3m", "property": "orbital make-up of the electronic states", "method": {"name": "r²SCAN+rVV10, with Löwdin's projections of the states", "program": "our DFT code", "known_error": "In our tests on 61 crystals, our DFT code and VASP agreed within 0.05 eV on a centre and 1 point on a share nine times in ten, but another choice of orbitals often changes a share by 10 to 60% of itself, and typically moves a centre by 0.1 eV, or by 0.3 for an early metal's d and 0.7 for a metal's p."}, "notes": ["Our DFT code projects the states on free atoms' orbitals, made orthogonal by Löwdin's method, and our own script averages over energy, so counts and shares are approximate.", "A shell's centre is the mean energy of the middle 80% of its filled states, over all its element's atoms, and its marks are the means around their 10% and 90% points. Its count includes its share of the bonds, so a formally empty shell has one too.", "What a shell has below the lowest energy that is counted, as in the 2s bands of N, O and F, is left out, so its count can be short.", "Energies are from the valence-band top, and states are counted down to −12 eV. A shell may have gaps between its marks, so its centre is a mean and needn't be a level. Weight in a distant band can pull a mark far out, and the centre too.", "In reality the 5f states of U are much changed by spin–orbit coupling and by correlation, which are left out, so their figures are only a rough guide.", "The shares of the highest filled and the lowest empty state are means over any states that are degenerate with them. Those within 0.3 eV can differ, since a flatter band nearby can outweigh that state.", "The rest of the states lies in shells that aren't named, such as most elements' outer s, or in no orbital, as between the atoms. Most metals' empty p shells aren't projected on, so their neighbours' counts and shares take in part of that weight.", "The d shell of U is wide enough to take in part of the neighbours' states, so its weight in the filled states can be too high.", "These states are calculated without spin–orbit coupling, which would split I 5p.", "The remaining notes are on the crystal's structure and ground state.", "A partly filled 5f shell has several states in r²SCAN, and a calculation can end in one that is up to 0.1 eV per atom above the lowest, with another gap and another ranking of the magnetic orders.", "The ground state's moments on uranium are the spins alone, without the orbital moments that spin–orbit coupling brings. The real moments on uranium, and their order, may be quite different, or they may vanish.", "r²SCAN puts the filled 5f levels of uranium too high and the empty ones too low, so the real gap may be much wider than r²SCAN's, as it was by 1.5 to 2 eV in our tests of three dioxides.", "With spin–orbit coupling a gap in r²SCAN+rVV10 is usually too narrow, so it needn't be nearer the real one than the gap without.", "r²SCAN+rVV10 can choose the wrong magnetic order, or give one to a crystal that really has none."], "caution": "The crystal's structure or ground state is in some doubt; see the notes after the results.", "structure": {"cell": {"a": 4.248, "c": 23.457}, "sites": [["U", "3a", 0, 0, 0], ["I", "3a", 0, 0, 0.2396], ["I", "3a", 0, 0, 0.4272], ["F", "3a", 0, 0, 0.6667]], "relaxed_in": "r²SCAN+rVV10", "starting_structure": "a calculated one from the Alexandria database"}, "values": {"filled_shells": {"U 6d": {"electrons_per_atom": 1.3, "centre_eV": -4.63, "lower_mark_eV": -7.7, "upper_mark_eV": -2.7}, "U 5f": {"electrons_per_atom": 3.2, "centre_eV": -0.26, "lower_mark_eV": -2.2, "upper_mark_eV": -0.1}, "I 5p": {"electrons_per_atom": 5.2, "centre_eV": -3.44, "lower_mark_eV": -4.4, "upper_mark_eV": -2.6}, "F 2p": {"electrons_per_atom": 5.4, "centre_eV": -7.35, "lower_mark_eV": -7.9, "upper_mark_eV": -6.1}}, "shares_within_0.3_eV_of_the_valence_band_top_percent": {"U 5f": 95, "I 5p": 3, "U 6d": 1, "F 2p": 1}, "shares_within_0.3_eV_of_the_conduction_band_bottom_percent": {"U 6d": 45, "U 5f": 38, "I 5p": 10, "the rest": 7}, "shares_of_the_highest_filled_state_percent": {"U 5f": 89, "I 5p": 10, "U 6d": 1}, "shares_of_the_lowest_empty_state_percent": {"U 6d": 50, "U 5f": 32, "I 5p": 10, "the rest": 9}, "other_spins_edge_below_the_valence_band_top_eV": 2.14, "other_spins_edge_above_the_conduction_band_bottom_eV": 0.65, "top_and_bottom_have_opposite_spins": false}, "ground_state": {"method": "r²SCAN+rVV10", "program": "our DFT code", "energy_above_hull_meV_per_atom": 0, "magnetic_order": "ferromagnetic", "kind_of_order_is_decided_in_this_method": false}, "notes_on_the_results": {"notes": ["The remaining notes are on the crystal's structure and ground state.", "The magnetic order is undecided, since an order that lay near or below parallel spins in rougher runs has no final run on this structure.", "The gap depends on the magnetic order: on the k-points of the final runs in r²SCAN+rVV10, an order with opposed spins at +4.2 meV per U has a gap about 0.3 eV wider than the given order's.", "A distortion to a lower symmetry shifts atoms by up to 0.02 Å, which is averaged out in the structure that is given."]}, "run_times": {"this_property": ["Our DFT code, r²SCAN+rVV10 single point with density of states (8 atoms, 196 k-points, 1,568-point k-mesh for the density of states, spin-polarised): 5.1 min on 16 vCPUs (AMD EPYC)."]}}